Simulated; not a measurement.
{"formula": "KB3O5", "space_group": "C2/c", "property": "effective masses", "method": {"name": "r²SCAN without spin–orbit coupling or phonons, as the bare bands' conductivity masses, averaged over each edge's carriers at 300 K", "program": "The DFT code and BoltzTraP2 26.3.1", "known_error": "We have no test on bands as narrow as its holes', whose masses depend strongly on the functional, and whose real carriers often hop as small polarons, while in our tests the electrons' masses of 12 semiconductors were 8% off HSE06's."}, "notes": ["A carrier's mass is the harmonic mean over directions.", "The distance to the next band is the least at one k-point, among the states within 0.1 eV of the edge.", "The remaining notes are on the crystal's structure and ground state.", "The gap in r²SCAN is typically 20 to 30% too narrow, by our tests."], "values": {"electron_mass_mₑ": 0.66, "electron_masses_by_direction_mₑ": {"at 6° from [101]": 0.55, "along b": 0.69, "at 2° from [10−1]": 0.77}, "electron_density_of_states_mass_mₑ": 0.65, "effective_density_of_conduction_states_at_300_K_per_cm3": 1.3e+19, "conduction_bottom_at": "Γ", "distance_to_the_next_conduction_band_eV": 0.92, "hole_mass_mₑ": 5.6, "hole_masses_by_direction_mₑ": {"along c": 2.9, "normal to the bc plane": 8.1, "along b": 14}, "hole_density_of_states_mass_mₑ": 5.5, "effective_density_of_valence_states_at_300_K_per_cm3": 3.3e+20, "valence_top_at": "Γ", "distance_to_the_next_valence_band_eV": 0.06}, "structure": {"cell": {"a": 9.624, "b": 8.777, "c": 9.083, "beta": 104.3}, "sites": [["K", "8f", 0.0796, 0.1622, 0.4426], ["B", "8f", 0.0762, 0.4584, 0.9358], ["B", "8f", 0.1738, 0.2426, 0.8178], ["B", "8f", 0.2078, 0.4981, 0.2394], ["O", "8f", 0.0811, 0.4857, 0.1013], ["O", "8f", 0.0867, 0.2981, 0.9052], ["O", "8f", 0.166, 0.4473, 0.3737], ["O", "8f", 0.1761, 0.0886, 0.7955], ["O", "8f", 0.2478, 0.1594, 0.247]], "relaxed_in": "r²SCAN", "starting_structure": "a calculated one from the Materials Project"}, "ground_state": {"method": "r²SCAN", "program": "dft", "energy_above_hull_meV_per_atom": 5, "magnetic_order": "none"}, "run_times": {"this_property": ["r²SCAN single point with band energies, 5 runs (36 atoms, 30 k-points): from 10 s (bands at 44 k-points) to 63 s (bands at 230 k-points) on 16 vCPUs, summing to 3.1 min.", "BoltzTraP2, band interpolation and Boltzmann transport (36 atoms, 5 bands, 516 irreducible k-points): 4 s on 4 vCPUs (Intel Xeon).", "Together these used 50 vCPU-minutes."]}}